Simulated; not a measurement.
{"formula": "Fe3GaSn2", "space_group": "P6/mmm", "property": "relaxed structure and formation energy", "method": {"name": "r²SCAN", "program": "dft", "known_error": "On magnetic metals in our tests, it missed measured formation enthalpies by 0.08 eV per atom and volumes by 2% on average. Its competing phases and elements may have used one too. Put on one zero, their energies agreed within 0.13 meV per atom in nine of ten, but about one magnetic run in fifty ended in another state."}, "notes": ["A learned potential took the relaxation's first steps, and DFT finished it. No distortion of lower symmetry was looked for, except any that an order of spins or orbitals brings, so the crystal may be unstable against one.", "The values with spin–orbit coupling rest on a further run, with no atom moved and the spins started along c. All the others leave it out.", "The hull is built from a list of measured and predicted phases of these elements, in the same method. Most of those were relaxed by a learned potential and then loosely by DFT, which in a few left the potential's cell as it was.", "In our tests the cohesive energies of 22 transition metals missed by 0.4 eV per atom on average, and a compound carries its elements' errors in proportion.", "The states at the Fermi level are averaged over about 0.1 eV.", "Our list of phases has no other structure of this formula, so none was compared.", "r²SCAN puts the magnetic metals Cr, Fe and Co too low in energy beside many of their compounds, so one that has been made can seem unstable, most of all where that element is among its competing phases. In our tests, the formation energies of CoSb, Co₂P, Zr₂Co, HfCo₂, FeGe, FeSi and Cr₃Si lay about 0.1 to 0.2 eV per atom above measured ones, but those of Pt's alloys with Cr or Fe (CrPt₃, FePt, FePt₃ and Fe₃Pt) lay about as far below. r²SCAN puts grey tin, the reference for Sn, about 0.1 eV per atom too far below white tin, the metal (against the real difference in Mehl et al., arXiv:2010.07168). So a metal's formation energy can be about 0.1 eV too high for each Sn atom, as our fit to measured intermetallics also finds, with a wide scatter. That changes its energy above the hull only where elemental Sn is a competing phase.", "r²SCAN can give a metal moments that are too large, or that the real one lacks, and can choose the wrong order."], "values": {"formation_energy_eV_per_atom": 0.002, "energy_above_hull_meV_per_atom": 86, "cohesive_energy_eV_per_atom": 3.89, "band_gap_eV": 0.0, "states_at_fermi_level_per_eV_per_atom": 0.31, "unenhanced_sommerfeld_coefficient_mJ_per_K2_per_mol_of_atoms": 0.73, "density_g_per_cm3": 7.66, "volume_Å3_per_atom": 17.15, "magnetic_order": "antiferromagnetic", "kind_of_order_is_decided_in_this_method": true, "net_moment_μB_per_formula_unit": 0.0, "formation_energy_with_spin_orbit_eV_per_atom": 0.003, "band_gap_with_spin_orbit_eV": 0.0, "states_at_fermi_level_with_spin_orbit_per_eV_per_atom": 0.31, "dimensions_of_bonding": 3, "is_polar": false, "nearest_neighbours_Å": {"Fe–Fe": 2.57, "Fe–Ga": 2.57, "Fe–Sn": 2.7}, "neighbours": {"Fe": "4 Fe at 2.57 Å, 2 Ga at 2.57 Å and 4 Sn at 2.70 Å", "Ga": "6 Fe at 2.57 Å", "Sn": "6 Fe at 2.70 Å and 3 Sn at 2.96 Å"}, "shortest_distances_of_other_pairs_Å": {"Ga–Sn": 3.72}, "lowest_mixture_of_other_formulas": [{"formula": "Fe3Ga", "space_group": "Pm-3m", "share_of_atoms": 0.667, "formation_energy_eV_per_atom": -0.126, "structure_is_from": "the Materials Project"}, {"formula": "Sn", "share_of_atoms": 0.333}], "energy_above_that_mixture_meV_per_atom": 86}, "structure": {"cell": {"a": 5.132, "c": 4.511}, "sites": [["Fe", "3f", 0.5, 0, 0], ["Ga", "1a", 0, 0, 0], ["Sn", "2d", "1/3", "2/3", 0.5]], "relaxed_in": "r²SCAN", "before_relaxation": {"source": "a calculated one, made by putting other elements into a structure from the Materials Project or the Crystallography Open Database and relaxing it with the learned potential PET-OMat", "space_group": "P6/mmm", "cell": {"a": 5.158, "c": 4.48}, "sites": [["Fe", "3f", 0.5, 0, 0], ["Ga", "1a", 0, 0, 0], ["Sn", "2d", "1/3", "2/3", 0.5]]}}, "notes_on_the_results": {"notes": ["The formation energy is relative to ferromagnetic bcc Fe, α-Ga and grey Sn."]}, "run_times": {"relaxation_and_ground_state": ["The learned potential PET-OMat, first guess at the structure, which DFT may not use (6 atoms): 10 s on 4 vCPUs (AMD EPYC).", "r²SCAN single point, 15 runs: from 4 s (6 atoms, 5×5×5 k-mesh, spin-polarised) to 2.7 min (12 atoms, 600 k-points, spin-polarised) on 4 vCPUs, summing to 7.9 min.", "r²SCAN relaxation, 4 runs (spin-polarised): from 10 s (6 atoms, 576 k-points, 5 steps) to 61 s (12 atoms, 256 k-points, 7 steps) on 4 vCPUs, summing to 2.9 min.", "r²SCAN single point (12 atoms, 320 k-points, spin-polarised, light settings): 28 s on 4 vCPUs (AMD EPYC 9R45).", "r²SCAN single point with band energies (12 atoms, 600 k-points, bands at 125 k-points, spin-polarised): 3 s on one H100 GPU.", "r²SCAN single point with density of states (12 atoms, 144 k-points, 1,152-point k-mesh for the density of states, spin-polarised): 36 s on 4 vCPUs (Intel Xeon 6975P-C).", "r²SCAN+SOC single point with density of states (12 atoms, 144 k-points, 1,152-point k-mesh for the density of states): 2.2 min on 16 vCPUs (AMD EPYC).", "Together these used 83 vCPU-minutes and 3 s of an H100."]}}